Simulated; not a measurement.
{"formula": "RbYbI3", "space_group": "Pnma", "property": "dielectric response", "method": {"name": "r²SCAN perturbation theory for the field, and r²SCAN+rVV10 finite displacements for the vibrations, at 0 K", "program": "dft", "known_error": "In our tests against measurements, in r²SCAN, electronic permittivities under 5, in transition metals' compounds, were typically 10% off (4 crystals), and static ones under 20 were 4% off (85, mostly measured at room temperature)."}, "notes": ["In our tests on crystals that have gaps under 1.5 eV and no Pb or Bi, the electronic permittivity was up to 40% off.", "The indices and the reflectance, at normal incidence, hold well below the gap and above the vibrations, and the polarisability is by Clausius and Mossotti's relation. A single permittivity is a mean over directions, and the single index and the reflectance follow from the mean electronic permittivity. The principal indices are listed lowest first, and the birefringence is their spread.", "Tensors have x along a and y in the plane of a and b, and a Born tensor is that of the atom at its site's listed position, with a row for each direction of the field. An element's sites are numbered in the structure's order.", "The listed frequencies are harmonic, at Γ and transverse, with each degenerate set given once. Stability away from Γ wasn't calculated.", "The remaining notes are on the crystal's structure and ground state.", "r²SCAN binds trivalent Yb too weakly, by about 0.6 eV for each Yb atom beyond its usual error, and divalent YbCl₂ by 0.4, in our tests against measurement.", "r²SCAN puts ytterbium's filled 4f states too high, so the real gap may be much wider than r²SCAN's.", "The ground state's band edges weren't searched for again with spin–orbit coupling, so its gap with that may be too wide. The ground state's two gaps alone don't show whether spin–orbit coupling has inverted the bands.", "With spin–orbit coupling a gap in r²SCAN+rVV10 is usually too narrow, unless the bands are inverted, so it needn't be nearer the real one than the gap without."], "caution": "Some of these results are doubtful; see the notes after them.", "structure": {"cell": {"a": 10.351, "b": 4.579, "c": 16.996}, "sites": [["Rb", "4c", 0.0688, 0.25, 0.1756], ["Yb", "4c", 0.3359, 0.25, 0.9441], ["I", "4c", 0.2075, 0.25, 0.7837], ["I", "4c", 0.3369, 0.25, 0.5095], ["I", "4c", 0.4748, 0.25, 0.1078]], "relaxed_in": "r²SCAN+rVV10", "starting_structure": "a calculated one from the Materials Project"}, "values": {"static_permittivity": 6.63, "electronic_permittivity": 3.84, "ionic_permittivity": 2.79, "refractive_index": 1.96, "principal_refractive_indices": [1.915, 1.937, 2.027], "birefringence": 0.112, "reflectance_below_the_gap": 0.105, "electronic_polarisability_Å3_per_formula_unit": 23.4, "static_permittivity_tensor": [[6.87, 0, 0], [0, 6.91, 0], [0, 0, 6.12]], "electronic_permittivity_tensor": [[3.75, 0, 0], [0, 4.11, 0], [0, 0, 3.67]], "born_charges_e": [{"site": "Rb", "mean": 1.3, "tensor": [[1.37, 0, -0.06], [0, 1.12, 0], [0.08, 0, 1.4]]}, {"site": "Yb", "mean": 2.15, "tensor": [[1.95, 0, 0.22], [0, 2.55, 0], [0.24, 0, 1.94]]}, {"site": "I1", "mean": -1.17, "tensor": [[-1.18, 0, -0.2], [0, -0.94, 0], [-0.21, 0, -1.39]]}, {"site": "I2", "mean": -1.18, "tensor": [[-1.1, 0, -0.26], [0, -1.51, 0], [-0.2, 0, -0.92]]}, {"site": "I3", "mean": -1.09, "tensor": [[-1.04, 0, -0.11], [0, -1.21, 0], [-0.13, 0, -1.03]]}], "infrared_active_frequencies_cm-1": [20, 29, 38, 38, 43, 45, 60, 68, 68, 70, 71, 74, 80, 85, 90, 97, 98, 98, 105, 111, 116, 129], "permittivity_that_each_adds": [0.03, 0.21, 0.05, 0.01, 0.0, 0.02, 0.1, 0.0, 0.31, 0.39, 0.02, 0.46, 0.02, 0.0, 0.0, 0.59, 0.01, 0.0, 0.28, 0.01, 0.28, 0.0], "other_optical_frequencies_cm-1": [21, 21, 29, 31, 32, 38, 39, 47, 50, 51, 51, 51, 57, 58, 58, 58, 68, 69, 70, 75, 75, 79, 80, 80, 87, 89, 97, 100, 100, 103, 103, 114, 114, 118, 126], "highest_polar_longitudinal_frequency_cm-1": 131}, "ground_state": {"method": "r²SCAN+rVV10", "program": "dft", "energy_above_hull_meV_per_atom": 0, "magnetic_order": "none"}, "notes_on_the_results": {"notes": ["The least direct gap is only 0.88 eV in r²SCAN+rVV10, whose gaps are usually too narrow, so the electronic permittivity and the figures that grow with it may be too large. In our tests r²SCAN's ε∞ was 7% above measurement in GaAs, but 29% in Cu₂O, whose band edge has d states.", "Of the 2.79 that the ions add to the mean permittivity, 0.59 comes from the vibration at 97 cm⁻¹ (kinetic energy 53% Yb and 46% I), 0.46 from that at 74 cm⁻¹ (50% Rb and 49% I) and 0.39 from that at 70 cm⁻¹ (67% Rb and 32% I). The lowest vibration that adds 0.1 or more is at 29 cm⁻¹ (63% I, 22% Rb and 15% Yb), and adds 0.21. The polar vibrations' mean frequency, weighted by what each adds and taken over inverse squares, is 64 cm⁻¹. That leaves out those under 29 cm⁻¹, which together add only 0.03.", "The lowest optical vibration's kinetic energy is 62% I and 36% Yb, and the highest one's 55% Yb and 44% I.", "Spin–orbit coupling more than halves the gap in r²SCAN+rVV10, so these values, which leave it out, may be far off.", "The structure's symmetry forbids piezoelectricity."]}, "run_times": {"this_property": ["r²SCAN+rVV10 finite-difference Γ-point phonons with their ground state (20 atoms, 36 k-points): 60 min on 16 vCPUs (Intel Xeon).", "r²SCAN DFPT permittivity and Born charges with their ground state (20 atoms, 36 k-points, 192-point k-mesh for the field's response in a reduced basis): 25 min on 16 vCPUs (Intel Xeon).", "Together these used 23 vCPU-hours."]}}